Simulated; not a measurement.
{"property": "adsorption energy", "adsorbate": "F2", "adsorbate_name": "fluorine", "adsorbate_formula": "F2", "surface": "bare hexagonal La₂O₃(0001)", "series": ["Adsorption of fluorinating gases on bare hexagonal La₂O₃(0001), changing the gas", "Adsorption of F2 on bare oxides, changing the oxide"], "definition": "The energy of the slab with one adsorbate, less those of the relaxed clean slab and the free adsorbate, so that a negative one means binding. It has no zero-point, thermal or spin–orbit term.", "method": "Plane-wave PAW DFT, with a dipole correction and Gaussian smearing of 0.01 eV, extrapolated to none. r²SCAN+rVV10 relaxed the slabs at a cutoff of 570 eV with the Γ point. rev-vdW-DF2, RPBE-D3, HSE06-D3 and ωB97M-V are self-consistent single points on those structures, at 510 eV (570 for ωB97M-V). D3 is the dftd3 library's, with zero damping for RPBE and Becke–Johnson damping for HSE06. The free adsorbate is in a box, at Γ. The DFT code's cutoffs are the middle of a smooth edge, and its single points have its search for lower electronic states. The slab's runs have no spin, and that with the adsorbate was tested for a magnetic state.", "slab": "The slab was cut from the bulk crystal, with 2 layers of five planes, of which the lowest is held. Its back is bare and relaxed. Its cell has 54 O and 36 La, and one adsorbate on one side, which is 0.83 per nm².", "search": "The learned potential PET-MAD with D3 proposed poses from 80 starts and 24 further moves, and a second search proposed other sites for a product. DFT took a few steps in 7 trials, and went on to relax 6. The search was for the whole molecule, and didn't look for its reactions, whose products may lie much lower. Starts were put in contact, so a barrier may lie between the gas and a structure here.", "known_errors": "Against 25 measured energies of small molecules on bare MgO, TiO₂ and ZnO, r²SCAN+rVV10 passed our check. It missed them by 0.12 eV on average (20% of their mean), always binding too strongly, and changes between like cases by 0.08 eV (23%). The other methods' errors in the energies were 9% in rev-vdW-DF2, 17% in RPBE-D3, 24% in HSE06-D3 and 19% in ωB97M-V. None of those adsorbates split or took the slab's atoms, so this case counts as unchecked. In 76 adsorptions of molecules on silicon and, less often, its oxide and nitride, mostly weak ones, the mean differences from our values corrected to CCSD(T) were 8% (0.05 eV) for r²SCAN+rVV10, 10% for rev-vdW-DF2, 12% for ωB97M-V, 15% for RPBE-D3 and 17% for HSE06-D3. In 70 random cases, two searches that were at least as thorough as this one differed by over 0.05 eV in five (by up to 1.2 eV, or about 50%), and in a sixth only one of them found a minimum with the molecule whole. So a lower structure is missed in a few per cent or more. In 25 cases, 1.3 to 2 times the area moved the energy by 0.02 eV on average (1%), and 0.19 at most. In 27 cases on nine crystalline faces, a slab half as thick again moved it by 0.01 eV on average (1%) and 0.08 at most, but on rutile TiO₂(110) the thickness moved it by up to 0.3 eV (12%).", "outcome": "No start stayed whole when DFT relaxed it, even one that began with no bond to the surface, so there is no value for the whole adsorbate. The rest is for the lowest product of those starts or of the same at other sites, which needn't be the lowest that there is.", "energy_of_that_product_eV": {"r²SCAN+rVV10": -5.52, "rev-vdW-DF2": -5.18, "RPBE-D3": -4.85, "HSE06-D3": -5.42, "ωB97M-V": -5.47}, "agreement": "The 5 functionals agree on the sign. They span 0.67 eV, or 12% of r²SCAN+rVV10's value.", "in_r²SCAN+rVV10": {"geometry": {"about": "A bond here is a distance within 0.4 Å of the sum of two covalent radii, or 0.3 Å with H.", "binding": "It is split into 2 × F (bonded to the surface's La). Within the adsorbate 1 F–F bond opened. Within the slab 1 La–O bond opened and 1 La–O and 1 O–O bonds formed.", "bonds_to_the_surface": {"adsorbate F to surface La (which had bonds to 6 O)": {"ang": [2.33, 2.38, 2.39, 2.44, 2.79], "bond_index_ICOBI": [0.46, 0.4, 0.4, 0.34, 0.14]}}, "height_of_its_lowest_F_over_the_outermost_O_ang": 0.8, "largest_move_in_the_slab_but_for_H_ang": {"O": 1.86}, "shortest_distance_to_its_periodic_images_ang": 9.13}, "rVV10's_term_within_the_whole_eV": -0.11, "bader_charges_e": {"net_on_the_adsorbate's_atoms": -1.61, "at_its_closest_bonds_before_and_after": {"adsorbate F": [0.0, -0.8], "surface La (which had bonds to 6 O)": [2.09, 2.13]}}, "dipole_of_the_free_adsorbate_debye": 0.0, "shift_of_the_vacuum_level_on_adsorption_eV": 0.27, "other_relaxed_structures": [{"binding": "It is split into 2 × F (bonded to the surface's La). Within the adsorbate 1 F–F bond opened. Within the slab 2 La–O bonds opened and 1 La–O and 1 O–O bonds formed.", "energy_from_the_same_zero_eV": -5.5}], "structure": {"about": "In Å, from the slab's nearest atom, with z along the outward normal.", "cell_ang": [[11.786, 0.0, 0.0], [-5.893, 10.207, 0.0], [0.0, 0.0, 27.0]], "adsorbate": ["F 0.15 -4.31 1.20", "F -0.85 -1.80 1.22"], "nearest_atoms_of_the_slab": ["La 0.00 0.00 0.00", "La -1.90 -3.60 0.07", "La 2.25 -3.85 0.16", "O 2.15 -6.08 0.57", "O -2.04 -5.88 0.55", "La 0.02 -6.86 0.08", "O 0.01 -4.89 -1.62", "O 1.16 -1.95 -0.89", "O -1.96 -1.34 -1.61", "O -1.97 1.01 0.53", "O -3.89 -2.48 0.57", "La -3.88 -0.19 -0.03"]}}, "orbital_levels_from_the_vacuum_eV": {"about": "A thin slab's edges differ from a thick crystal's, and may be those of either face. An empty level within 1.2 eV of the vacuum is left out.", "r²SCAN+rVV10": {"clean_slab_over_the_whole_zone": {"highest_filled": -5.74, "lowest_empty": -1.34}, "free_adsorbate": {"highest_filled": -9.88, "lowest_empty": -5.14}, "clean_slab_on_the_mesh": {"highest_filled": -5.81, "lowest_empty": -1.34}, "with_the_adsorbate_on_the_mesh": {"highest_filled": -6.02, "lowest_empty": -1.94, "shares_of_those_on_the_adsorbate": [0.01, 0.04]}}, "HSE06": {"clean_slab_over_the_whole_zone": {"highest_filled": -6.36}, "free_adsorbate": {"highest_filled": -11.32, "lowest_empty": -4.13}, "clean_slab_on_the_mesh": {"highest_filled": -6.44}, "with_the_adsorbate_on_the_mesh": {"highest_filled": -6.68, "lowest_empty": -1.32, "shares_of_those_on_the_adsorbate": [0.0, 0.02]}}}, "runs_below": "They are those on the slab with its adsorbate, and any that ran out of memory. The references' had like inputs, and are left out with their warnings. The first steps were stopped after six on purpose, which the DFT code can call a failure.", "run_times": ["search for poses with the learned potential PET-MAD-S 1.6.0 and D3 (92 atoms): 1,171 s on 16 vCPUs (Intel Xeon).", "r²SCAN+rVV10 first steps from several poses in the DFT code, 2 runs (92 atoms): 568 to 602 s each on 8 vCPUs (Intel Xeon).", "r²SCAN+rVV10 relaxation, 5 runs (92 atoms): 46 to 362 s each on 8 vCPUs (AMD EPYC, Intel Xeon).", "relaxations with a learned potential, and not DFT (92 atoms): 38 s on one shared H100.", "r²SCAN+rVV10 single point, 2 runs (92 atoms): 183 to 535 s each on 8 vCPUs (Intel Xeon).", "rev-vdW-DF2 and RPBE single points (92 atoms): 50 s on 8 vCPUs (Intel Xeon).", "HSE06 single point (92 atoms): 352 s on 8 vCPUs (Intel Xeon).", "ωB97M-V single point (92 atoms): 1,111 s on 8 vCPUs (AMD EPYC)."]}